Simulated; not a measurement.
{"formula": "BaCO3", "space_group": "Pmmn", "property": "Seebeck coefficient against doping and temperature", "of": {"carriers": "holes"}, "method": {"name": "Boltzmann equation at a constant relaxation time, on r²SCAN's bands with spin–orbit coupling", "program": "The DFT code and BoltzTraP2 26.3.1", "known_error": "In our only tests with gaps over 1 eV in r²SCAN, on three oxides and TiCoSb, whose gaps reach 2.2 eV, it fell short of all 14 measured coefficients, typically by a third."}, "notes": ["BoltzTraP2 interpolated the bands from 360 k-points that symmetry leaves distinct, and misses further points near the edges by about 1 meV.", "Each mass is that of one parabolic band with as many holes and the same conductivity or Seebeck coefficient.", "While one sign of carrier conducts, the coefficient depends on how the relaxation time changes with energy, and not on its length. The second set of values has scattering in proportion to the density of states, which in doped crystals missed measurements by more, nearly always falling short, and sometimes had the wrong sign.", "Doping only moves the Fermi level in the static crystal's bands, which is crude at 10²¹ per cm³. Phonon drag and polarons are left out, and whether the crystal can be so doped or so heated isn't calculated.", "The remaining notes are on the crystal's structure and ground state.", "The gap in r²SCAN is typically 20 to 30% too narrow, by our tests."], "caution": "Some of these results are doubtful; see the notes after them.", "values": {"net_doping_per_cm3": [1e+18, 1e+19, 1e+20, 1e+21], "seebeck_coefficient_microvolt_per_K": {"300 K": [658, 460, 267, 109], "600 K": [758, 560, 363, 179], "900 K": [808, 610, 412, 219]}, "seebeck_coefficient_with_scattering_by_density_of_states_microvolt_per_K": {"300 K": [592, 395, 204, 57], "600 K": [689, 491, 295, 118], "900 K": [747, 549, 352, 165]}, "seebeck_coefficient_by_axis_microvolt_per_K": {"a": {"300 K": [632, 434, 240, 76], "600 K": [710, 511, 314, 124], "900 K": [750, 552, 354, 158]}, "b": {"300 K": [653, 455, 262, 101], "600 K": [740, 542, 345, 156], "900 K": [779, 581, 383, 187]}, "c": {"300 K": [663, 465, 272, 115], "600 K": [770, 572, 375, 192], "900 K": [822, 624, 426, 234]}}, "conductivity_over_relaxation_time_1e18_per_ohm_m_s": {"300 K": [0.012, 0.12, 1.2, 11], "600 K": [0.01, 0.1, 1.0, 9.4], "900 K": [0.0087, 0.087, 0.86, 8.2]}, "conductivity_over_relaxation_time_by_axis_1e18_per_ohm_m_s": {"a": {"300 K": [0.0016, 0.016, 0.15, 1.1], "600 K": [0.001, 0.01, 0.1, 0.77], "900 K": [0.00068, 0.0068, 0.066, 0.55]}, "b": {"300 K": [0.012, 0.12, 1.2, 11], "600 K": [0.0099, 0.099, 0.98, 8.7], "900 K": [0.0076, 0.075, 0.75, 6.7]}, "c": {"300 K": [0.021, 0.21, 2.1, 20], "600 K": [0.02, 0.2, 2.0, 19], "900 K": [0.018, 0.18, 1.8, 17]}}, "fermi_level_below_the_valence_band_top_eV": {"300 K": [-0.13, -0.07, -0.01, 0.09], "600 K": [-0.33, -0.21, -0.08, 0.06], "900 K": [-0.55, -0.37, -0.19, 0.01]}, "conductivity_mass_in_electron_masses": {"300 K": [2.4, 2.4, 2.4, 2.6], "600 K": [2.8, 2.8, 2.8, 3.0], "900 K": [3.2, 3.2, 3.3, 3.5]}, "seebeck_mass_in_electron_masses": {"300 K": [3.6, 3.6, 3.6, 4.0], "600 K": [3.9, 3.9, 3.9, 4.0], "900 K": [3.8, 3.8, 3.8, 3.8]}, "highest_power_factor_over_relaxation_time_1e10_W_per_m_K2_s": {"300 K": 13, "600 K": 30, "900 K": 39}, "doping_at_that_power_factor_per_cm3": {"300 K": 8e+20, "600 K": 1e+21, "900 K": 1e+21}, "seebeck_coefficient_at_that_power_factor_microvolt_per_K": {"300 K": 122, "600 K": 179, "900 K": 219}, "gap_of_these_bands_eV": 5.22}, "structure": {"origin_choice": 2, "cell": {"a": 5.188, "b": 5.539, "c": 4.627}, "sites": [["Ba", "2a", 0.25, 0.25, 0.1226], ["C", "2b", 0.25, 0.75, 0.4952], ["O", "2b", 0.25, 0.75, 0.216], ["O", "4e", 0.25, 0.5486, 0.6342]], "relaxed_in": "r²SCAN", "starting_structure": "a calculated one from the Materials Cloud three-dimensional crystals database, as copied in the data set Massive Atomic Diversity"}, "ground_state": {"method": "r²SCAN", "program": "dft", "energy_above_hull_meV_per_atom": 47, "magnetic_order": "none"}, "notes_on_the_results": {"notes": ["The bands have a gap of 5.22 eV, against a gap of 5.22 eV without spin–orbit coupling.", "Within 0.3 eV of their top, the valence bands have maxima at the zone-boundary point k = (0, 0, 0.5) (one valley) and at the zone-boundary point k = (0.5, 0, 0.5) (one valley, 0.08 eV lower). Here k is in the reciprocal axes of the conventional cell. Valleys with a barrier of under 15 meV between them count as one.", "The values without an axis are for grains of all orientations side by side. It can conduct under 5% as well along a as it does at best, so the coefficient there is of little use.", "The highest power factor is sought among the dopings of 10¹⁷ to 10²¹ per cm³ that give the coefficient the carriers' own sign, and leave the Fermi level within 0.5 eV of the gap. At 600 and 900 K it is still rising at one of those limits.", "The remaining notes are on the crystal's structure and ground state.", "The crystal lies 47 meV per atom above another structure of this formula, a measured one (COD 9013804) in space group Pnma."]}, "run_times": {"this_property": ["r²SCAN+SOC single point with band energies, 3 runs (10 atoms, 72 k-points): from 12 s (bands at 72 k-points) to 17 s (bands at 261 k-points) on 16 vCPUs (AMD EPYC), summing to 42 s.", "BoltzTraP2, band interpolation and Boltzmann transport (10 atoms, 8 bands, 360 irreducible k-points): 5 s on 4 vCPUs (AMD EPYC).", "BoltzTraP2, band interpolation and search for valleys (10 atoms, 8 bands, 360 irreducible k-points): 3 s on 4 vCPUs (AMD EPYC).", "Together these used 12 vCPU-minutes."]}}